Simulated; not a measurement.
{"material": "Sb on AlSb(001)", "family": "semiconductors under one contact", "design": {"semiconductor": "AlSb", "face": "(001)", "contact": "Sb"}, "name": "Sb on AlSb(001)", "semiconductor": "AlSb", "semiconductor_face": "(001)", "contact": "Sb", "contact_structure": "arsenic type", "contact_space_group": "R-3m", "spin": "none, so any magnetic order is left out", "terminating_element": null, "segregated_element": null, "method": "Periodic cells of alternating semiconductor and contact, each with two interfaces and its own orientation of the contact, which takes the strain. The learned potential PET-MAD chose each cell's endings and arrangement. Our DFT code then relaxed all but the semiconductor's middle in r²SCAN (PAW, 480 eV). A barrier joins r²SCAN's Fermi level to the bulk's HSE06 band edges through the electrostatic potential in that middle, with spin–orbit coupling in the valence edge. It and the interface energy are means of the cell's two interfaces. The interface energy is against the bulk semiconductor and the strained contact, whose strain energy is the learned potential's, at the chemical potentials given, which are in the middle of any range that is left free, and against the pure element for any added atoms. That with no reservoir has each cell at the potentials that favour it least, of those that the two crystals allow. A relaxation has settled once its forces are under 0.12 eV/Å and the next step promises under 0.03 eV, or once they are under 0.35 eV/Å and two steps have gained under 0.03 eV.", "check_against_measurements": {"summary": "The calculated electron barriers were compared with 84 published values, for cleanly laid metals and a few silicides on 16 semiconductors, and their difference between two semiconductors under one contact was 0.42 eV off (root mean square), or 0.38 eV without two partly finished cases. Diamond, SiC, GaN and ZnO were then set aside, as their barriers had been 0.6 to 1.2 eV off in separate checks of changing the contact, and on the other eleven it was 0.30 eV off, against 0.58 eV for predicting none, with barriers that were 0.16 eV too low on average, and nearly 0.4 eV on ZnS, ZnTe and CdTe. The difference between two contacts on one III–V crystal was worse than predicting none, and so was that between two nitrides or other such compounds on Si or Ge. On Ge, counting a later comparison, six of the seven contacts that were calculated under 0.35 eV measure 0.49 to 0.60. The ordered alloys, InAs, GaSb, AlSb, AlP, BP, BAs, BeTe, CdSe, the polar faces of CdS, compound contacts on any of these but Si and Ge, hole barriers, interface energies and the effect of changing the face are unchecked.", "properties": {"electron barrier": {"bar": "missed, with an error in a change of 0.42 eV, against a bar of 0.40 and 1.50 for predicting no change, once two partly finished cases are counted", "least_change_taken_as_resolved": "0.45 eV"}}, "failed": {"a barrier's change between two contacts on one III–V crystal": "an error in a change of 0.22 eV, against a bar of 0.40 and 0.17 for predicting no change", "a barrier's change between two nitrides or other such compounds on Si or Ge": "an error in a change of 0.36 eV, against a bar of 0.40 and 0.26 for predicting no change"}}, "notes": ["with one cell, the barrier is that of the arrangement found, and another search could give a different one", "every interface is clean and at 0 K; the search lets the outer 3 to 4 Å of each crystal mix, which for a reactive metal can take up most or all of the contact, as that may be only 11 Å thick", "the search is short and can miss the lowest arrangement, and the barriers have no image lowering or band bending", "the k-mesh is shifted to leave out the zone's centre, so states at a band's very edge aren't sampled; a negative barrier means that the Fermi level lies in the band, and its size is rough", "VASP supplied the band edges' small steps from the k-mesh to the true extrema, and the spin–orbit shift"], "electron_barrier_eV": 0.63, "hole_barrier_eV": 0.95, "hse06_band_gap_eV": 1.57, "interface_energy_J_per_m2": 0.61, "interface_energy_with_no_reservoir_J_per_m2": 0.61, "values_are": "means over the cells", "cells_without_a_result": 0, "barrier_standard_error_eV": 0.14, "barrier_standard_error_is": "from the 0.14 eV by which such a contact's cells usually scatter", "chemical_potentials_against_the_elements_eV": {"Al": -0.54, "Sb": 0.0}, "cells": [{"contact_face": "(01-12)", "contact_strains_percent": [0.7, -5.1], "area_angstrom2": 38.2, "formula": "Al14Sb36", "electron_barrier_eV": 0.63, "hole_barrier_eV": 0.95, "interface_energy_J_per_m2": 0.61, "k_mesh": [4, 4, 1], "largest_force_eV_per_angstrom": 0.055, "relaxation_settled": true, "thickest_mixed_layer_angstrom": 0.0, "contact_atoms": 20, "contact_atoms_over_3.6_angstrom_from_the_semiconductors": 16, "structure_from_the_learned_potential": {"lattice_angstrom": [[4.37, 4.37, 0.0], [-4.37, 4.37, 0.0], [-0.006, -1.13, 39.791]], "species": ["Sb", "Sb", "Sb", "Sb", "Sb", "Sb", "Al", "Al", "Sb", "Sb", "Al", "Al", "Sb", "Sb", "Al", "Al", "Sb", "Sb", "Al", "Al", "Sb", "Sb", "Al", "Al", "Sb", "Sb", "Al", "Al", "Sb", "Sb", "Al", "Al", "Sb", "Sb", "Sb", "Sb", "Sb", "Sb", "Sb", "Sb", "Sb", "Sb", "Sb", "Sb", "Sb", "Sb", "Sb", "Sb", "Sb", "Sb"], "cartesian_positions_angstrom": [[-2.188, 4.471, -12.828], [2.18, 4.385, -12.736], [0.019, 6.88, -12.985], [-0.025, 2.508, -12.987], [2.181, 3.692, -9.944], [-2.192, 5.044, -9.99], [-0.02, 4.37, -8.537], [0.009, 8.741, -8.534], [-0.052, 2.185, -6.979], [0.054, 6.554, -6.981], [-2.185, 2.185, -5.408], [2.185, 2.185, -5.408], [-2.185, 4.37, -3.863], [2.185, 4.37, -3.863], [0.0, 0.0, -2.318], [0.0, 4.37, -2.318], [0.0, 2.185, -0.772], [0.0, 6.555, -0.772], [2.185, 6.555, 0.772], [2.185, 2.185, 0.772], [-2.185, 4.37, 2.318], [2.185, 4.37, 2.318], [0.0, 0.0, 3.863], [0.0, 4.37, 3.863], [0.0, 2.185, 5.408], [0.0, 6.555, 5.408], [-2.187, 2.182, 6.984], [2.185, 2.186, 6.889], [2.186, 4.292, 8.51], [-2.184, 4.445, 8.506], [0.003, 8.73, 10.06], [-0.002, 4.359, 10.06], [-0.674, 2.173, 11.492], [0.672, 6.545, 11.491], [2.184, 4.137, 14.452], [-2.186, 4.18, 14.557], [-0.046, 2.22, 14.325], [0.045, 6.588, 14.316], [2.184, 4.195, 17.349], [-2.186, 4.212, 17.418], [-0.009, 1.754, 17.625], [0.005, 6.126, 17.622], [-0.001, 6.186, 20.523], [-0.003, 1.816, 20.527], [-2.189, 3.723, 20.788], [2.181, 3.726, 20.779], [2.177, 3.779, 23.679], [-2.194, 3.789, 23.688], [-0.017, 1.334, 23.928], [-0.001, 5.703, 23.93]]}, "structure_relaxed_in_r2scan": {"lattice_angstrom": [[4.37, 4.37, 0.0], [-4.37, 4.37, 0.0], [-0.003, -0.648, 40.129]], "species": ["Sb", "Sb", "Sb", "Sb", "Sb", "Sb", "Al", "Al", "Sb", "Sb", "Al", "Al", "Sb", "Sb", "Al", "Al", "Sb", "Sb", "Al", "Al", "Sb", "Sb", "Al", "Al", "Sb", "Sb", "Al", "Al", "Sb", "Sb", "Al", "Al", "Sb", "Sb", "Sb", "Sb", "Sb", "Sb", "Sb", "Sb", "Sb", "Sb", "Sb", "Sb", "Sb", "Sb", "Sb", "Sb", "Sb", "Sb"], "cartesian_positions_angstrom": [[-2.185, 4.494, -12.753], [2.185, 4.476, -12.741], [0.012, 6.736, -12.948], [-0.012, 2.366, -12.947], [2.185, 3.74, -9.958], [-2.185, 5.012, -9.937], [0.008, 4.373, -8.532], [-0.008, 8.743, -8.532], [-0.03, 2.188, -6.957], [0.031, 6.558, -6.957], [-2.185, 2.185, -5.408], [2.185, 2.185, -5.408], [-2.185, 4.37, -3.863], [2.185, 4.37, -3.863], [0.0, 0.0, -2.318], [0.0, 4.37, -2.318], [0.0, 2.185, -0.772], [0.0, 6.555, -0.772], [2.185, 6.555, 0.772], [2.185, 2.185, 0.772], [-2.185, 4.37, 2.318], [2.185, 4.37, 2.318], [0.0, 0.0, 3.863], [0.0, 4.37, 3.863], [0.0, 2.185, 5.408], [0.0, 6.555, 5.408], [-2.185, 2.171, 6.965], [2.185, 2.169, 6.922], [2.185, 4.312, 8.491], [-2.185, 4.392, 8.494], [-0.001, 8.709, 10.066], [0.001, 4.339, 10.065], [-0.636, 2.151, 11.48], [0.636, 6.521, 11.48], [2.184, 4.268, 14.471], [-2.186, 4.3, 14.5], [-0.015, 2.144, 14.286], [0.013, 6.514, 14.286], [2.184, 4.234, 17.445], [-2.186, 4.239, 17.476], [-0.014, 1.97, 17.747], [0.011, 6.34, 17.747], [-0.01, 6.299, 20.709], [0.006, 1.929, 20.71], [-2.188, 4.035, 20.96], [2.183, 4.05, 20.955], [2.182, 4.006, 23.922], [-2.188, 4.026, 23.917], [-0.005, 1.754, 24.208], [-0.001, 6.124, 24.207]]}}], "run_times": ["structure search with the learned potential PET-MAD (50 atoms): 268 s on 16 vCPUs (AMD EPYC).", "r²SCAN relaxation in our DFT code (50 atoms): 117 s on 16 vCPUs (Intel Xeon).", "r²SCAN single point in our DFT code (50 atoms): 62 s on 16 vCPUs (AMD EPYC)."]}